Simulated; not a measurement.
{"property": "segregation of a dopant, solute or vacancy to a planar fault", "host": "Ag", "host_structure": "fcc", "fault": "intrinsic stacking fault on (1 1 1)", "guest": "Ga on a site of Ag", "series": ["Guests on sites of Ag at the intrinsic stacking fault on (1 1 1) in fcc Ag"], "definition": "A segregation energy is that of the cell with the guest at a site, less that with it at the reference, 13.1 Å from the fault's middle. A negative one means that the fault binds the guest.", "method": "r²SCAN in VASP 6.6.1, with plane waves and PAW, in a fixed periodic cell of 132 sites, in which the faults lie 26 Å apart and the guest 10.1 Å from its images. The learned potential PET-MAD, which knows no charge, relaxed 15 starts, with the guest or its neighbours pushed off each site. r²SCAN relaxed every atom, from each ideal site, with no shake to break a start's symmetry. It took the PAW files Ag and Ga_d, and our own optimiser moved the atoms. Any Bader charges are critic2's, on VASP's grid, and any moments are within the PAW spheres. The plane waves had a cutoff of 350 eV, with Gaussian smearing of 0.2 eV, and energies are taken to zero width. It was relaxed on 4×4×1 k-points, and its energy is on 6×6×2. Each final structure was run with and without spin, on the coarser mesh, and the lower state kept. PBEsol and RPBE repeated the main sites as single points on r²SCAN's structures, at 350 and 350 eV. The structures were scaled by 0.987 for PBEsol and 1.026 for RPBE, which brings the pure host to that functional's own volume. There is no spin–orbit coupling, and no vibration or temperature. Neighbours are listed out to 3.54 Å, or to 1.22 times the nearest one's distance if that is more. The clean fault's and the perfect crystal's values are from smaller cells, with their own meshes and cutoffs.", "known_errors": "No segregation energy has been checked directly. The changes that they imply in an intrinsic fault's energy missed their check against four measured alloys of Cu and Ag, with 5 to 10% of solute: all fell, as measured, but the median error was 75% (8 mJ/m²), and the three of Cu fell too far. Wider or longer cells, or denser k-meshes, moved the energies of ten substitutional solutes in nonmagnetic elemental metals by 0.005 eV (5%) on average, and at most by 0.02. Larger cells weren't tried in compounds. A search with three times the starts and no symmetry changed one of 13 cases drawn at random, none of them an interstitial, by over 0.01 eV. That was Ni in TiN, by 0.06, which can leave its site in several directions. A metal's expansion is an estimate, corrected by the finer mesh's stress and a guessed stiffness, and can differ by 0.05 Å from its relaxed structure's. Any checks and tests that are quoted were made in another program, our DFT code, on like cells. On six nonmagnetic solutes in metals, the two programs' segregation energies differed on average by 0.005 eV (6%) in r²SCAN, and 0.006 (9%) in PBEsol and RPBE.", "segregation_energy_on_the_site_nearest_the_fault's_middle_eV": {"r2SCAN": -0.017, "PBEsol": -0.036, "RPBE": -0.011}, "agreement": "The methods agree on the sign. They span 0.025, or 117% of their mean size.", "sites": [{"height_ang": -1.19, "segregation_energy_eV": {"r2SCAN": -0.017, "PBEsol": -0.036, "RPBE": -0.011}, "r2SCAN": {"without_the_guest": {"stacking": "hexagonal", "neighbours_ang": "9 Ag at 2.905, 3 Ag at 2.912"}, "neighbours_ang": "12 Ag at 2.886", "move_off_the_site_ang": 0.0, "bader_charge_e": 0.3, "segregation_on_the_coarser_mesh_eV": -0.025}}, {"height_ang": -3.57, "segregation_energy_eV": {"r2SCAN": 0.001, "PBEsol": -0.012, "RPBE": 0.002}, "r2SCAN": {"without_the_guest": {"stacking": "cubic", "neighbours_ang": "12 Ag at 2.905"}, "neighbours_ang": "12 Ag at 2.889", "move_off_the_site_ang": 0.0, "bader_charge_e": 0.3, "segregation_on_the_coarser_mesh_eV": 0.0}}, {"height_ang": -5.94, "segregation_energy_eV": {"r2SCAN": 0.002}, "r2SCAN": {"without_the_guest": {"stacking": "cubic", "neighbours_ang": "12 Ag at 2.904"}, "neighbours_ang": "12 Ag at 2.888", "move_off_the_site_ang": 0.0, "bader_charge_e": 0.3, "segregation_on_the_coarser_mesh_eV": 0.0}}, {"height_ang": -10.68, "segregation_energy_eV": {"r2SCAN": 0.0}, "r2SCAN": {"without_the_guest": {"stacking": "cubic", "neighbours_ang": "12 Ag at 2.904"}, "neighbours_ang": "12 Ag at 2.888", "move_off_the_site_ang": 0.0, "bader_charge_e": 0.3, "segregation_on_the_coarser_mesh_eV": 0.0}}, {"height_ang": -13.05, "role": "the reference", "stands_at_eV": 0.0, "r2SCAN": {"without_the_guest": {"stacking": "cubic", "neighbours_ang": "12 Ag at 2.904"}, "neighbours_ang": "12 Ag at 2.888", "move_off_the_site_ang": 0.0, "bader_charge_e": 0.3}}], "change_in_the_fault's_energy_for_each_percent_of_those_sites_mJ_per_m2": {"about": "It's an estimate for dilute guests spread at random, with no segregation. One part sums the energies on the 6 atomic planes of Ag nearest the fault, and is uncertain by about 0.7, from the reference alone. The other is from the clean fault's energies in our DFT code under biaxial strains of ±2%, as each per cent changes the lattice by −0.029%, taken as alike along all axes.", "r2SCAN": -0.7, "its_parts": {"from_the_sites": -0.6, "from_the_lattice": -0.1}}, "relaxation_volume_at_the_reference_from_the_cell's_pressure_r2SCAN_ang3": -1.5, "clean_fault_r2SCAN": {"energy_mJ_per_m2": 19.3, "expansion_along_the_normal_ang": 0.02, "volume_for_each_site_ang3": 17.33}, "perfect_crystal_r2SCAN": {"space_group": "Fm-3m (225)", "unstrained_cell_to_which_the_indices_refer": {"a_ang": 4.106, "b_ang": 4.106, "c_ang": 4.106, "alpha": 90.0, "beta": 90.0, "gamma": 90.0}, "bulk_modulus_at_fixed_shape_and_sites_GPa": 103}, "structures_r2SCAN": {"about": "The atoms are those nearest the guest, in Å from it, with z along the fault's normal.", "cell_ang": [[8.711, -5.029, 0.0], [0.0, 10.058, 0.0], [0.0, 0.0, 26.105]], "at_a_height_of_-1.19_ang": ["Ga 0.000 0.000 0.000", "Ag 1.441 0.832 -2.358", "Ag 1.443 0.833 2.357", "Ag 1.439 2.502 -0.004", "Ag 2.886 -0.005 -0.004", "Ag 0.000 -1.664 -2.358", "Ag -1.448 -2.497 -0.004", "Ag 0.000 -1.666 2.357", "Ag 1.448 -2.497 -0.004", "Ag -1.441 0.832 -2.358", "Ag -2.886 -0.005 -0.004", "Ag -1.443 0.833 2.357", "Ag -1.439 2.502 -0.004", "Ag -2.913 -1.682 2.383", "Ag 2.913 -1.682 2.383", "Ag 0.000 3.364 2.383", "Ag -2.915 -1.683 -2.387", "Ag 2.915 -1.683 -2.387", "Ag 0.000 3.366 -2.387", "Ag 0.000 0.000 4.745", "Ag 4.352 2.512 -0.004", "Ag 0.000 -5.025 -0.004", "Ag -4.352 2.512 -0.004", "Ag 2.900 3.351 2.375", "Ag 4.352 0.836 2.375", "Ag -1.452 -4.187 2.375", "Ag 1.452 -4.187 2.375", "Ag -4.352 0.836 2.375", "Ag -2.900 3.351 2.375", "Ag 2.898 3.351 -2.379"], "at_the_reference": ["Ga 0.000 0.000 0.000", "Ag 1.443 0.833 -2.359", "Ag 1.444 2.501 0.000", "Ag 2.888 0.000 0.000", "Ag -1.443 -0.833 2.359", "Ag -1.444 -2.501 0.000", "Ag 1.443 -0.833 2.359", "Ag 0.000 -1.666 -2.359", "Ag 1.444 -2.501 0.000", "Ag -2.888 0.000 0.000", "Ag 0.000 1.666 2.359", "Ag -1.443 0.833 -2.359", "Ag -1.444 2.501 0.000", "Ag 2.912 1.681 2.380", "Ag -2.912 -1.681 -2.380", "Ag 0.000 -3.362 2.380", "Ag 2.912 -1.681 -2.380", "Ag -2.912 1.681 2.380", "Ag 0.000 3.362 -2.380", "Ag -4.352 -0.836 2.371", "Ag 2.899 3.351 -2.371", "Ag -2.899 -3.351 2.371", "Ag 4.352 0.836 -2.371", "Ag -1.452 -4.186 -2.371", "Ag 2.899 -3.351 2.371", "Ag 1.452 -4.186 -2.371", "Ag 4.352 -0.836 2.371", "Ag -4.352 0.836 -2.371", "Ag -1.452 4.186 2.371", "Ag -2.899 3.351 -2.371"]}, "run_times": ["r²SCAN relaxation of the perfect crystal, in VASP (1 atoms): 360 s on 16 vCPUs (AMD EPYC).", "r²SCAN relaxation of a fault, with single points of it and of the perfect crystal, in VASP (11 atoms): 1,872 s on 32 vCPUs (AMD EPYC).", "a search of a guest's sites and forms on the learned potential PET-MAD (132 atoms): 49 s on 16 vCPUs (AMD EPYC).", "r²SCAN runs of the wide cell without a guest, in VASP, 2 runs (132 atoms): 3,905 to 11,358 s each on 32 vCPUs (AMD EPYC, Intel Xeon).", "r²SCAN relaxation and single point of a guest at one site, in VASP, 5 runs (132 atoms): 7,984 to 14,720 s each on 32 vCPUs (AMD EPYC, Intel Xeon).", "PBEsol search for the perfect crystal's volume, in VASP (1 atoms): 79 s on 16 vCPUs (AMD EPYC).", "PBEsol single points on r²SCAN's structures, in VASP, 3 runs (132 atoms): 3,096 to 4,136 s each on 32 vCPUs (AMD EPYC).", "RPBE search for the perfect crystal's volume, in VASP (1 atoms): 108 s on 16 vCPUs (AMD EPYC).", "RPBE single points on r²SCAN's structures, in VASP, 3 runs (132 atoms): 2,084 to 5,462 s each on 32 vCPUs (AMD EPYC, Intel Xeon)."]}